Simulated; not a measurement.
{"property": "segregation of a dopant, solute or vacancy to a planar fault", "host": "Cu", "host_structure": "fcc", "fault": "intrinsic stacking fault on (1 1 1)", "guest": "Mo on a site of Cu", "series": ["Guests on sites of Cu at the intrinsic stacking fault on (1 1 1) in fcc Cu"], "definition": "A segregation energy is that of the cell with the guest at a site, less that with it at the reference, 11.4 Å from the fault's middle. A negative one means that the fault binds the guest.", "method": "r²SCAN, with plane waves and PAW, in a fixed periodic cell of 132 sites, in which the faults lie 23 Å apart and the guest 8.8 Å from its images. The learned potential PET-MAD, which knows no charge, relaxed 15 starts, with the guest or its neighbours pushed off each site. r²SCAN relaxed every atom, from each ideal site, keeping each start's symmetry. The plane waves faded out smoothly about a cutoff of 450 eV, with Gaussian smearing of 0.2 eV, and energies are taken to zero width. It was relaxed on 4×4×1 k-points, and its energy is on 7×7×2. The DFT code's search for lower electronic states ran on each final structure, on the coarser mesh, and included magnetic ones. PBEsol and RPBE repeated the main sites as single points on r²SCAN's structures, at 360 and 360 eV. The structures were scaled by 0.997 for PBEsol and 1.027 for RPBE, which brings the pure host to that functional's own volume. There is no spin–orbit coupling, and no vibration or temperature. Neighbours are listed out to 3.08 Å, or to 1.22 times the nearest one's distance if that is more.", "known_errors": "No segregation energy has been checked directly. The changes that they imply in an intrinsic fault's energy missed their check against four measured alloys of Cu and Ag, with 5 to 10% of solute: all fell, as measured, but the median error was 75% (8 mJ/m²), and the three of Cu fell too far. Wider or longer cells, or denser k-meshes, moved the energies of ten substitutional solutes in nonmagnetic elemental metals by 0.005 eV (5%) on average, and at most by 0.02. Larger cells weren't tried in compounds. A search with three times the starts and no symmetry changed one of 13 cases drawn at random, none of them an interstitial, by over 0.01 eV. That was Ni in TiN, by 0.06, which can leave its site in several directions. A metal's expansion is an estimate, corrected by the finer mesh's stress and a guessed stiffness, and can differ by 0.05 Å from its relaxed structure's.", "segregation_energy_on_the_site_nearest_the_fault's_middle_eV": {"r2SCAN": 0.066, "PBEsol": 0.057, "RPBE": 0.056}, "agreement": "The methods agree on the sign. They span 0.01, or 17% of their mean size.", "lowest_site_near_the_fault": {"height_ang": -5.17, "segregation_energy_eV": {"r2SCAN": -0.015, "PBEsol": -0.016, "RPBE": -0.01}}, "sites": [{"height_ang": -1.04, "segregation_energy_eV": {"r2SCAN": 0.066, "PBEsol": 0.057, "RPBE": 0.056}, "r2SCAN": {"without_the_guest": {"stacking": "hexagonal", "neighbours_ang": "9 Cu at 2.529, 3 Cu at 2.535", "bader_charge_e": 0.0}, "neighbours_ang": "6 Cu at 2.567, 6 Cu at 2.584", "move_off_the_site_ang": 0.0, "bader_charge_e": 0.57, "segregation_on_the_coarser_mesh_eV": 0.065}}, {"height_ang": -3.1, "segregation_energy_eV": {"r2SCAN": -0.009, "PBEsol": -0.01, "RPBE": -0.001}, "r2SCAN": {"without_the_guest": {"stacking": "cubic", "neighbours_ang": "12 Cu at 2.528", "bader_charge_e": 0.0}, "neighbours_ang": "6 Cu at 2.568, 6 Cu at 2.575", "move_off_the_site_ang": 0.0, "bader_charge_e": 0.57, "segregation_on_the_coarser_mesh_eV": -0.017}}, {"height_ang": -5.17, "segregation_energy_eV": {"r2SCAN": -0.015, "PBEsol": -0.016, "RPBE": -0.01}, "r2SCAN": {"without_the_guest": {"stacking": "cubic", "neighbours_ang": "12 Cu at 2.528", "bader_charge_e": 0.0}, "neighbours_ang": "6 Cu at 2.568, 6 Cu at 2.575", "move_off_the_site_ang": 0.0, "bader_charge_e": 0.56, "segregation_on_the_coarser_mesh_eV": -0.005}}, {"height_ang": -9.3, "segregation_energy_eV": {"r2SCAN": -0.002}, "r2SCAN": {"without_the_guest": {"stacking": "cubic", "neighbours_ang": "12 Cu at 2.528", "bader_charge_e": 0.0}, "neighbours_ang": "6 Cu at 2.568, 6 Cu at 2.575", "move_off_the_site_ang": 0.0, "bader_charge_e": 0.56, "segregation_on_the_coarser_mesh_eV": -0.006}}, {"height_ang": 11.36, "role": "the reference", "stands_at_eV": 0.0, "r2SCAN": {"without_the_guest": {"stacking": "cubic", "neighbours_ang": "12 Cu at 2.528", "bader_charge_e": 0.0}, "neighbours_ang": "6 Cu at 2.568, 6 Cu at 2.575", "move_off_the_site_ang": 0.0, "bader_charge_e": 0.56}}], "change_in_the_fault's_energy_for_each_percent_of_those_sites_mJ_per_m2": {"about": "It's an estimate for dilute guests spread at random, with no segregation. One part sums the energies on the 6 atomic planes of Cu nearest the fault, and is uncertain by about 0.9, from the reference alone. The other is from the fault's own stress, as each per cent changes the lattice by +0.164%, taken as alike along all axes.", "r2SCAN": 3.0, "its_parts": {"from_the_sites": 2.4, "from_the_lattice": 0.5}}, "relaxation_volume_at_the_reference_from_the_cell's_pressure_r2SCAN_ang3": 5.6, "clean_fault_r2SCAN": {"energy_mJ_per_m2": 50.4, "expansion_along_the_normal_ang": 0.01, "volume_for_each_site_ang3": 11.43}, "perfect_crystal_r2SCAN": {"space_group": "Fm-3m (225)", "unstrained_cell_to_which_the_indices_refer": {"a_ang": 3.576, "b_ang": 3.576, "c_ang": 3.576, "alpha": 90.0, "beta": 90.0, "gamma": 90.0}, "bulk_modulus_at_fixed_shape_and_sites_GPa": 162}, "structures_r2SCAN": {"about": "The atoms are those nearest the guest, in Å from it, with z along the fault's normal.", "cell_ang": [[7.585, -4.379, 0.0], [0.0, 8.759, 0.0], [0.0, 0.0, 22.719]], "at_a_height_of_-1.04_ang": ["Mo 0.000 0.000 0.000", "Cu 1.299 2.214 0.000", "Cu 2.567 0.018 0.000", "Cu -1.268 -2.232 0.000", "Cu 1.268 -2.232 0.000", "Cu -2.567 0.018 0.000", "Cu -1.299 2.214 0.000", "Cu 1.284 0.741 -2.116", "Cu 1.283 0.741 2.117", "Cu 0.000 -1.483 -2.116", "Cu 0.000 -1.482 2.117", "Cu -1.284 0.741 -2.116", "Cu -1.283 0.741 2.117", "Cu -2.513 -1.451 -2.064", "Cu 2.513 -1.451 -2.064", "Cu 0.000 2.902 -2.064", "Cu -2.515 -1.452 2.075", "Cu 2.515 -1.452 2.075", "Cu 0.000 2.904 2.075", "Cu 0.000 0.000 4.160", "Cu -3.778 -2.181 0.001", "Cu 0.000 4.362 0.001", "Cu 3.778 -2.181 0.001", "Cu 1.260 -3.665 -2.077", "Cu -2.544 2.924 -2.077", "Cu 1.262 -3.662 2.084", "Cu -2.541 2.924 2.084", "Cu -1.265 -0.730 -4.155", "Cu 0.000 1.461 -4.155", "Cu 1.265 -0.730 -4.155"], "at_the_reference": ["Mo 0.000 0.000 0.000", "Cu 1.284 2.224 0.000", "Cu 2.568 0.000 0.000", "Cu -1.284 -2.224 0.000", "Cu 1.284 -2.224 0.000", "Cu -2.568 0.000 0.000", "Cu -1.284 2.224 0.000", "Cu 1.286 0.742 -2.104", "Cu -1.286 -0.742 2.104", "Cu 1.286 -0.742 2.104", "Cu 0.000 -1.485 -2.104", "Cu 0.000 1.485 2.104", "Cu -1.286 0.742 -2.104", "Cu 2.521 1.455 2.067", "Cu -2.521 -1.455 -2.067", "Cu 0.000 -2.911 2.067", "Cu 2.521 -1.455 -2.067", "Cu -2.521 1.455 2.067", "Cu 0.000 2.911 -2.067", "Cu 3.793 2.190 0.000", "Cu 0.000 4.379 0.000", "Cu 3.793 -2.190 0.000", "Cu 2.540 -2.925 2.074", "Cu 1.263 -3.662 -2.074", "Cu -1.263 3.662 2.074", "Cu -2.540 2.925 -2.074", "Cu 1.265 0.730 4.147", "Cu -1.265 -0.730 -4.147", "Cu 0.000 -1.460 4.147", "Cu 1.265 -0.730 -4.147"]}, "run_times": ["r²SCAN relaxation of the perfect crystal, in the DFT code (1 atoms): 12 s on 8 vCPUs (AMD EPYC).", "r²SCAN relaxation of a fault, with single points of it and of the perfect crystal, in the DFT code (11 atoms): 221 s on 16 vCPUs (AMD EPYC).", "a search of a guest's sites and forms on the learned potential PET-MAD (132 atoms): 52 s on 16 vCPUs (Intel Xeon).", "r²SCAN runs of the wide cell without a guest, in the DFT code, 2 runs (132 atoms): 41 to 160 s each on 16 vCPUs (AMD EPYC).", "r²SCAN relaxation and single point of a guest at one site, in the DFT code, 5 runs (132 atoms): 891 to 1,371 s each on 16 vCPUs (AMD EPYC).", "PBEsol search for the perfect crystal's volume, in the DFT code (1 atoms): 4 s on 8 vCPUs (AMD EPYC).", "PBEsol single points on r²SCAN's structures, in the DFT code, 4 runs (132 atoms): 314 to 612 s each on 16 vCPUs (AMD EPYC).", "RPBE search for the perfect crystal's volume, in the DFT code (1 atoms): 6 s on 8 vCPUs (AMD EPYC).", "RPBE single points on r²SCAN's structures, in the DFT code, 4 runs (132 atoms): 341 to 545 s each on 16 vCPUs (AMD EPYC)."]}